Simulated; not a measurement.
{"formula": "Sr3LaAl3TaO12", "space_group": "Amm2", "property": "relaxed structure and formation energy", "method": {"name": "r²SCAN", "program": "dft", "known_error": "On oxides and halides in our tests, it missed measured formation enthalpies by 0.07 eV per atom and volumes by 1% on average. Its competing phases and elements may have used any of our builds. Put on one zero, their energies agreed within 0.13 meV per atom in nine of ten, but about one magnetic run in fifty ended in another state."}, "notes": ["A learned potential took the relaxation's first steps, and DFT finished it. No distortion of lower symmetry was looked for, except any that an order of spins or orbitals brings, so the crystal may be unstable against one.", "The values with spin–orbit coupling rest on a further run, with no atom moved and the spins started along c. All the others leave it out.", "The hull is built from a list of measured and predicted phases of these elements, in the same method. Most of those were relaxed by a learned potential and then loosely by DFT, which in a few left the potential's cell as it was.", "In our tests the cohesive energies of 22 transition metals missed by 0.4 eV per atom on average, and a compound carries its elements' errors in proportion.", "The states at the Fermi level are averaged over about 0.1 eV.", "A label such as Sr1 counts that element's sites, in the structure's order.", "The relaxed crystal is itself among the listed phases, one from the Materials Project.", "Without a U, r²SCAN can turn an insulating oxide or halide with moments into a metal.", "r²SCAN can give a metal moments that are too large, or that the real one lacks, and can choose the wrong order."], "caution": "Some of these results are doubtful; see the notes after them.", "values": {"formation_energy_eV_per_atom": -3.274, "energy_above_hull_meV_per_atom": 55, "cohesive_energy_eV_per_atom": 6.38, "band_gap_eV": 0.0, "states_at_fermi_level_per_eV_per_atom": 0.26, "unenhanced_sommerfeld_coefficient_mJ_per_K2_per_mol_of_atoms": 0.62, "density_g_per_cm3": 6.19, "volume_Å3_per_atom": 11.48, "magnetic_order": "ferromagnetic", "kind_of_order_is_decided_in_this_method": false, "net_moment_μB_per_formula_unit": 0.99, "formation_energy_with_spin_orbit_eV_per_atom": -3.274, "band_gap_with_spin_orbit_eV": 0.0, "states_at_fermi_level_with_spin_orbit_per_eV_per_atom": 0.26, "dimensions_of_bonding": 3, "is_polar": true, "nearest_neighbours_Å": {"Al–O": 1.89, "Ta–O": 1.94, "La–O": 2.53, "Sr–O": 2.6}, "neighbours": {"Sr1 and Sr2": "12 O at 2.60 to 2.90 Å [SrO₁₂ cuboctahedron]", "La": "12 O at 2.53 to 2.84 Å [LaO₁₂ cuboctahedron]", "Al1 and Al2": "6 O at 1.89 to 1.94 Å [AlO₆ octahedron, angles 86 to 92°]", "Ta": "6 O (4 at 1.94 and 2 at 1.97 Å) [TaO₆ octahedron]", "O1 and O3": "2 Al at 1.94 Å (176° apart), 1 La at 2.53 to 2.66 Å and 3 Sr at 2.60 to 2.78 Å", "O2": "2 Ta at 1.94 Å (176° apart), 3 Sr (2 at 2.83 and 1 at 2.90 Å) and 1 La at 2.84 Å", "O4": "2 Al at 1.94 Å (176° apart), 2 La at 2.62 Å and 2 Sr at 2.72 Å", "O5": "1 Al at 1.89 Å, 1 Ta at 1.97 Å (Al–O–Ta 177°), 2 La at 2.78 Å and 2 Sr at 2.81 Å", "O6": "2 Al at 1.91 Å (179° apart) and 4 Sr at 2.67 Å", "O7": "1 Al at 1.89 Å, 1 Ta at 1.94 Å (Al–O–Ta 178°) and 4 Sr (2 at 2.79 and 2 at 2.82 Å)"}, "shortest_distances_of_other_pairs_Å": {"Sr–Al": 3.2, "La–Al": 3.24, "Sr–Ta": 3.43, "La–Ta": 3.5, "Sr–Sr": 3.65, "Sr–La": 3.66, "Al–Al": 3.81, "Al–Ta": 3.82, "La–La": 3.89, "Ta–Ta": 3.89}, "lowest_mixture_of_other_formulas": [{"formula": "Sr2AlTaO6", "space_group": "Fm-3m", "share_of_atoms": 0.5, "formation_energy_eV_per_atom": -3.372, "structure_is_from": "the Materials Project"}, {"formula": "LaAlO3", "space_group": "R-3c", "share_of_atoms": 0.25, "formation_energy_eV_per_atom": -3.617, "structure_is_from": "the Materials Project"}, {"formula": "SrAl2O4", "space_group": "P2_1", "share_of_atoms": 0.175, "formation_energy_eV_per_atom": -3.323, "structure_is_from": "the Materials Project"}, {"formula": "SrO2", "space_group": "C2/c", "share_of_atoms": 0.075, "formation_energy_eV_per_atom": -2.097, "structure_is_from": "OQMD"}], "energy_above_that_mixture_meV_per_atom": 55}, "structure": {"cell": {"a": 3.886, "b": 10.851, "c": 10.89}, "sites": [["Sr", "2a", 0, 0, 0], ["Sr", "4d", 0, 0.2394, 0.2357], ["La", "2a", 0, 0, 0.4726], ["Al", "2b", 0.5, 0, 0.234], ["Al", "4e", 0.5, 0.2496, 0.9874], ["Ta", "2b", 0.5, 0, 0.7397], ["O", "2a", 0, 0, 0.2405], ["O", "2a", 0, 0, 0.7337], ["O", "4d", 0, 0.2445, 0.4859], ["O", "4e", 0.5, 0.1212, 0.3645], ["O", "4e", 0.5, 0.1243, 0.6076], ["O", "4e", 0.5, 0.1258, 0.1119], ["O", "4e", 0.5, 0.1282, 0.8633]], "relaxed_in": "r²SCAN", "before_relaxation": {"source": "a calculated one from the Materials Project", "space_group": "Amm2", "cell": {"a": 3.918, "b": 10.948, "c": 10.991}, "sites": [["Sr", "2a", 0, 0, 0], ["Sr", "4d", 0, 0.2387, 0.2362], ["La", "2a", 0, 0, 0.4713], ["Al", "2b", 0.5, 0, 0.2338], ["Al", "4e", 0.5, 0.2489, 0.9879], ["Ta", "2b", 0.5, 0, 0.7391], ["O", "2a", 0, 0, 0.2415], ["O", "2a", 0, 0, 0.7338], ["O", "4d", 0, 0.2453, 0.4863], ["O", "4e", 0.5, 0.1209, 0.3654], ["O", "4e", 0.5, 0.1241, 0.6072], ["O", "4e", 0.5, 0.1252, 0.1125], ["O", "4e", 0.5, 0.1285, 0.8635]]}}, "notes_on_the_results": {"notes": ["Through its 12 O, Sr1 shares faces with 6 Sr, 6 Al and 2 Ta, and corners with 8 Sr and 4 La. Through its 12 O, Sr2 shares faces with 4 Sr, 2 La, 6 Al and 2 Ta, and corners with 8 Sr and 4 La. Through its 12 O, La shares faces with 4 Sr, 2 La, 6 Al and 2 Ta, and corners with 12 Sr. Through its 6 O, Al1 shares faces with 6 Sr and 2 La, and corners with 6 Al (Al–O–Al 176 to 179°). Through its 6 O, Al2 shares faces with 6 Sr and 2 La, and corners with 4 Al (Al–O–Al 176 to 179°) and 2 Ta. Through its 6 O, Ta shares faces with 6 Sr and 2 La, and corners with 4 Al and 2 Ta (Ta–O–Ta 176°).", "The formation energy is relative to fcc Sr (ferromagnetic in r²SCAN, unlike the real metal; the moments lower that metal by about 8 meV per Sr atom), double hcp La, fcc Al, bcc Ta and O₂ molecules.", "Another structure of this formula, one from the Materials Project in space group Cmmm, lies 14 meV per atom below the crystal. That structure has a formation energy of −3.288 eV per atom and 11.4 Å³ per atom, and is listed with 40 atoms in its primitive cell. On its own mesh of k-points, that structure's gap is zero in r²SCAN (a full calculation may find another magnetic order, and a gap that differs by about 1 eV).", "The SrO₂ in the mixture lies 9 meV per atom below a measured form, which is in space group I4/mmm (COD 1010114).", "The magnetic order is undecided, since the lowest states are too close to rank with confidence.", "Its Fermi level lies about 0.4 eV below a gap of about 3.2 eV, with 1 hole between them for every 20 atoms. A functional without exact exchange, or a high symmetry, can spread out a carrier that the real crystal traps."]}, "run_times": {"relaxation_and_ground_state": ["The learned potential PET-MAD, first guess at the structure, which DFT may not use (20 atoms): 11 s on 4 vCPUs (Intel Xeon).", "r²SCAN single point, 9 runs: from 15 s (20 atoms, 80 k-points, light settings) to 3.6 min (40 atoms, 40 k-points, spin-polarised, light settings) on 4 vCPUs, summing to 9.1 min.", "r²SCAN single point (20 atoms, 400 k-points, spin-polarised): 4 s on one H100 GPU.", "r²SCAN single point (20 atoms, 400 k-points): 15 s on 16 vCPUs (AMD EPYC).", "r²SCAN relaxation (20 atoms, 160 k-points, spin-polarised, 6 steps): 46 s on 16 vCPUs (Intel Xeon).", "r²SCAN relaxation (20 atoms, 160 k-points, 5 steps): 90 s on 4 vCPUs (Intel Xeon Platinum 8175M).", "r²SCAN single point with band energies (20 atoms, 400 k-points, bands at 172 k-points, spin-polarised): 4.0 min on 4 vCPUs (Intel Xeon).", "r²SCAN single point with band energies (20 atoms, 400 k-points, bands at 21 k-points, spin-polarised): 4 s on one H100 GPU.", "r²SCAN single point with density of states (20 atoms, 96 k-points, 768-point k-mesh for the density of states, spin-polarised): 32 s on 16 vCPUs (AMD EPYC).", "r²SCAN+SOC single point with density of states (20 atoms, 96 k-points, 768-point k-mesh for the density of states): 8.5 min on 16 vCPUs (Intel Xeon).", "Together these used 3.7 vCPU-hours and 8 s of an H100."]}}